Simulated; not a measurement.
{"formula": "KCoFe2Cl8", "space_group": "P1", "property": "magnetic ground state among collinear orders", "method": {"name": "r²SCAN+U+rVV10 (U = 2.3 eV on Co and 2.5 eV on Fe)", "program": "dft", "known_error": "On oxides and halides with a U in our tests, it told rightly whether a magnet has a net moment or is an antiferromagnet in 158 of 184, missed measured ordered moments by 0.3 μB on average, and gave an order to 10 of 11 that really have none. Its competing phases and elements may have used any of our builds. Put on one zero, their energies agreed within 0.13 meV per atom in nine of ten, but about one magnetic run in fifty ended in another state."}, "notes": ["The moments are spins alone, and a site's is that within a sphere whose radius is about 0.4 of its atom's shortest bond.", "A label such as Fe1 counts that element's sites, in the structure's order.", "In our tests on five chlorides and bromides, the gap in r²SCAN with a U was up to 1.5 eV too narrow.", "With a U, an order of the d orbitals can distort a crystal far more than it really does."], "caution": "Some of these results are doubtful; see the notes after them.", "values": {"magnetic_order": "ferrimagnetic", "kind_of_order_is_decided_in_this_method": true, "net_moment_μB_per_formula_unit": 6.0, "magnetisation_T": 0.23, "site_moments_μB": {"Co": -2.62, "Fe1": 3.47, "Fe2": 3.87, "Cl7": 0.12, "Cl4": 0.05, "Cl5": 0.17, "Cl6": 0.1, "Cl1": 0.11}, "list_of_orders_from_another_structure_or_filling": [{"order": "the ground state's order (spins opposed in all of the Co–Fe pairs at 4.08 Å, all at 4.22 Å and none of the Fe–Fe pairs at 5.20 Å)", "energy_meV_per_magnetic_atom": -40}, {"order": "spins opposed in all of the Co–Fe pairs at 4.08 Å, all at 4.22 Å and all of the Fe–Fe pairs at 5.20 Å", "energy_meV_per_magnetic_atom": -39}, {"order": "spins opposed in none of the Co–Fe pairs at 4.08 Å, all at 4.22 Å and none of the Fe–Fe pairs at 5.20 Å", "energy_meV_per_magnetic_atom": -24}, {"order": "parallel spins", "energy_meV_per_magnetic_atom": 0}]}, "structure": {"cell": {"a": 6.043, "b": 6.105, "c": 8.87, "alpha": 83.94, "beta": 84.5, "gamma": 70.5}, "sites": [["K", "1a", 0, 0, 0], ["Co", "1a", 0.0308, 0.9688, 0.4818], ["Fe", "1a", 0.3949, 0.3357, 0.2721], ["Fe", "1a", 0.6352, 0.57, 0.7019], ["Cl", "1a", 0.2426, 0.699, 0.7006], ["Cl", "1a", 0.2646, 0.2028, 0.5062], ["Cl", "1a", 0.278, 0.7459, 0.2854], ["Cl", "1a", 0.3737, 0.2475, 0.0345], ["Cl", "1a", 0.7358, 0.6359, 0.9178], ["Cl", "1a", 0.7531, 0.1827, 0.6923], ["Cl", "1a", 0.7794, 0.7228, 0.4936], ["Cl", "1a", 0.8077, 0.245, 0.2928]], "relaxed_in": "r²SCAN+U+rVV10 (U = 2.3 eV on Co and 2.5 eV on Fe)", "starting_structure": "a calculated one from the Alexandria database"}, "ground_state": {"method": "r²SCAN+U+rVV10", "program": "dft", "energy_above_hull_meV_per_atom": 75}, "notes_on_the_results": {"notes": ["By their coarse meshes of k-points, the list's energies can be several meV off.", "The runs in the list of orders had another structure, spin state or filling of the orbitals than the ground state, so their energies don't measure the coupling of its spins.", "The crystal's relaxation began in space group C2/m with 12 atoms in the primitive cell, and didn't keep that symmetry.", "Spins are opposed in all of the Co–Fe1 pairs at 3.87 Å and in all of the Co–Fe2 pairs at 4.18 Å.", "This is the lowest state found from 18 collinear starts. The list's distances and energies, per Co or Fe atom, are from rougher runs with fewer k-points, on the structure to which parallel spins first relaxed. With the two compared states relaxed and with the full k-points, this state lies 39 meV per Co or Fe atom below parallel spins. The list leaves out further states, from −23 up.", "Parallel spins gain 64 meV per Co or Fe atom by a distortion that changes the crystal's symmetry, to which an opposed order led, and the comparison allows for that.", "The electrons with a U may settle in several states, and this is the lowest that a search found in this cell. The orbitals with a U have less symmetry than the starting structure, and the atoms were free to follow."]}}